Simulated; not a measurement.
{"formula": "CuInSe2", "space_group": "I-42d", "property": "sound speeds, the Debye temperature, and rough estimates of the thermal conductivity", "method": {"name": "Christoffel's equation for sound, starting from the crystal as relaxed in LDA", "program": "dft", "run_in": "LDA", "by_quantity": ["Debye temperature, longitudinal speed of sound, transverse speed of sound: LDA, from the elastic constants"], "in_general": "The elastic constants, from strained cells in the ground state's own method, give the speeds and the Debye temperature. Cahill's model gives the conductivity of a glass, and Slack's formula a rough one for the crystal, with no scattering calculated and the anharmonicity guessed from Poisson's ratio. In our test on 51 measured crystals, with r²SCAN's elastic constants, Slack's was typically off by a factor of 2.6, either way. The ground state's own program gives the stresses. Our own scripts fit the elastic constants to them, and apply the published formulas."}, "values": {"longitudinal_sound_speed_of_a_polycrystal_in_km/s": 4.13, "shear_sound_speed_of_a_polycrystal_in_km/s": 2.02, "Debye_mean_of_the_sound_speeds_in_km/s": 2.24, "highest_sound_speed_in_any_direction_in_km/s": 4.4, "lowest_sound_speed_in_any_direction_in_km/s": 1.55, "acoustic_impedance_of_a_polycrystal_in_MRayl": 24.8, "Debye_temperature_from_the_elastic_constants_in_K": 234, "least_lattice_thermal_conductivity_at_300_K_by_Cahill's_model_in_W/(m_K)": 0.53, "lattice_thermal_conductivity_at_300_K_by_Slack's_formula_in_W/(m_K)": null}, "structure": {"cell": {"a": 5.701, "c": 11.466}, "sites": [["Cu", "4a", 0, 0, 0], ["In", "4b", 0, 0, 0.5], ["Se", "8d", 0.2147, 0.25, 0.125]], "relaxed_in": "LDA", "starting_structure": "a measured one from the Crystallography Open Database"}, "notes_on_the_results": {"notes": ["Sound, from the elastic constants by the DFT code's LDA: in a polycrystal 4.13 km/s lengthwise and 2.02 in shear, from a bulk modulus of 69.7 GPa, a shear modulus of 24.4 GPa and a density of 5.99 g/cm³. Its acoustic impedance is 24.8 MRayl.", "The three waves' speeds in km/s are 3.85, 2.41 and 2.40 along a; 3.86, 2.41 and 2.41 along c. Over all directions they range from 1.55 to 4.40.", "Debye temperature: 234 K, from a mean speed of 2.24 km/s, which is over the single crystal's directions and weights the slowest waves most.", "Cahill's model gives 0.53 W/(m K) at 300 K for the conductivity that its lattice would have as a glass, which is roughly the least that it could have.", "In LDA it is a metal, whose electrons carry and scatter heat, so Slack's estimate is left out."]}, "run_times": {"this_calculation": ["LDA relaxation in a fixed cell for the elastic constants, 4 runs (8 atoms, 12×12×12 k-mesh, 6 steps): 82 s to 7.5 min each on 16 vCPUs, summing to 18 min."]}}